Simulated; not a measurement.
{"formula": "Co2NbSn", "space_group": "Fm-3m", "property": "surface energy and work function", "of": {"face": "(1 1 1)", "termination": "half a plane of Nb, with Co at 0.89 Å beneath it as cut"}, "method": {"name": "r²SCAN on a slab", "program": "dft", "known_error": "In our r²SCAN tests on four faces of Fe and Ni, work functions were 0.25 to 1.0 eV too low, and Fe's mean surface energy matched measurement; other magnets' are untested."}, "notes": ["The surface stress is rough: in our test on one face of a metal, it went from 0.8 to 1.9 N/m with the mesh and the thickness.", "The moments are sizes, for each element's outermost atoms, however deep those lie. Each is within a sphere whose radius is about 0.4 of its atom's shortest bond, so a change in that bond at the face changes the value by that alone.", "The cut leaves half of one plane on each side, and a face that ends in a whole plane can have very different values.", "The cut breaks 24.3 Co–Nb (2.67 Å), 18.3 Co–Co (3.08 Å), 18.3 Nb–Sn (3.08 Å) and 12.2 Co–Sn (2.67 Å) bonds per nm², for the two new faces together.", "The slab is bare and stoichiometric. A learned potential (PET-OMat) chose its cut and starting positions, from which r²SCAN relaxed it. A reconstruction may have been missed, and no other thickness was tried.", "The values leave out spin–orbit coupling.", "The remaining notes are on the crystal's structure and ground state.", "r²SCAN puts the magnetic metals Cr, Fe and Co too low in energy beside many of their compounds, so one that has been made can seem unstable, most of all where that element is among its competing phases.", "r²SCAN can give a metal moments that are too large, or that the real one lacks, and can choose the wrong order."], "caution": "Some of these results are doubtful; see the notes after them.", "structure": {"cell": {"a": 6.161}, "sites": [["Co", "8c", 0.25, 0.25, 0.25], ["Nb", "4a", 0, 0, 0], ["Sn", "4b", 0.5, 0.5, 0.5]], "relaxed_in": "r²SCAN", "starting_structure": "a measured one from the Crystallography Open Database", "slab": {"atoms": 24, "thickness_A": 10.7, "surface_cell": {"a": 4.36, "b": 7.55, "gamma": 90.0}}}, "values": {"surface_energy_J_per_m2": 2.23, "work_function_eV": 3.18, "tensile_surface_stress_averaged_over_directions_N_per_m": 1.1, "outer_atoms_move_out_from_slab_middle_A": {"Nb": -0.28}, "moment_within_spheres_of_topmost_atoms_μB": {"Co": {"least": 0.58, "greatest": 0.95}}, "their_moment_within_spheres_in_the_crystal_μB": {"Co": 1.45}}, "ground_state": {"method": "r²SCAN", "program": "dft", "energy_above_hull_meV_per_atom": 95, "magnetic_order": "ferromagnetic"}, "notes_on_the_results": {"notes": ["Those differ slightly, which adds to the error of any difference between the runs, and can by itself fail a check.", "The slab was started in the crystal's magnetic order, and no other was tried, but the spins of some Co atoms near a face turned over.", "Another cut of this face gives 2.15 J/m², as the mean of its two sides.", "Another cut of this face gives 2.02 J/m²."]}, "run_times": {"this_property": ["The learned potential PET-OMat, first guess at the structure, which DFT may not use (4 atoms): 10 s on 4 vCPUs (Intel Xeon).", "The learned potential PET-OMat, screening and relaxations of candidate slabs, 3 runs (at most 96 atoms): from 24 s (1 face) to 1.9 min (8 faces) on 16 vCPUs (AMD EPYC), summing to 2.8 min.", "r²SCAN relaxation in a fixed cell, 4 runs (spin-polarised, cell with vacuum): from 31 s (16 atoms, 81 k-points, 5 steps) to 2.1 min (32 atoms, 36 k-points, 6 steps) on 16 vCPUs (AMD EPYC), summing to 5.0 min.", "r²SCAN single point, 8 runs (spin-polarised): from 19 s (12 atoms, 169 k-points, cell with vacuum) to 1.8 min (32 atoms, 81 k-points, cell with vacuum) on 16 vCPUs (AMD EPYC), summing to 8.6 min.", "r²SCAN single point, 2 runs (4 atoms, spin-polarised): 54 s (3,211 k-points) and 60 s (3,718 k-points) on 4 vCPUs (AMD EPYC).", "r²SCAN single point (4 atoms, 3,510 k-points, spin-polarised): 67 s on 4 vCPUs (AMD EPYC 9R45).", "r²SCAN relaxation in a fixed cell, 2 runs (spin-polarised, cell with vacuum): 3.9 min (12 atoms, 81 k-points, 4 steps) and 17 min (24 atoms, 45 k-points, 6 steps) on 16 vCPUs (AMD EPYC).", "Together these used 10 vCPU-hours.", "These runs were for 6 cuts of its faces together."]}}